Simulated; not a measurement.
{"formula": "Pd3B", "space_group": "Pnma", "property": "surface energy and work function", "of": {"face": "(0 0 1)", "termination": "B, with Pd at 0.45 Å beneath it as cut"}, "method": {"name": "r²SCAN on a slab", "program": "dft", "known_error": "In our r²SCAN tests, work functions were 0.2 eV too low on average and up to 0.7 (37 faces of 16 crystals), and five elements' mean surface energies within 21% of measurement; compounds' are untested."}, "notes": ["The surface stress is rough: in our test on one face of a metal, it went from 0.8 to 1.9 N/m with the mesh and the thickness.", "The cut breaks 43.0 Pd–Pd (2.78 to 2.96 Å) and 19.1 Pd–B (2.14 to 2.75 Å) bonds per nm², for the two new faces together.", "The slab is bare and stoichiometric. A learned potential (PET-OMat) chose its cut and starting positions, from which r²SCAN relaxed it. A reconstruction may have been missed, and no other thickness was tried."], "structure": {"cell": {"a": 5.483, "b": 7.629, "c": 4.862}, "sites": [["Pd", "4c", 0.0387, 0.25, 0.1587], ["Pd", "8d", 0.1791, 0.0718, 0.6762], ["B", "4c", 0.3886, 0.25, 0.9349]], "relaxed_in": "r²SCAN", "starting_structure": "a measured one from the Crystallography Open Database", "slab": {"atoms": 48, "thickness_A": 14.6, "surface_cell": {"a": 5.48, "b": 7.63, "gamma": 90.0}}}, "values": {"surface_energy_J_per_m2": 1.48, "work_function_eV": 4.89, "tensile_surface_stress_averaged_over_directions_N_per_m": 0.5, "outer_atoms_move_out_from_slab_middle_A": {"B": -0.62}}, "ground_state": {"method": "r²SCAN", "program": "dft", "energy_above_hull_meV_per_atom": 0, "magnetic_order": "none"}, "run_times": {"this_property": ["The learned potential PET-OMat, first guess at the structure, which DFT may not use (16 atoms): 11 s on 4 vCPUs (AMD EPYC).", "The learned potential PET-OMat, screening and relaxations of candidate slabs, 3 runs (at most 112 atoms): from 53 s (1 face) to 4.9 min (13 faces) on 16 vCPUs, summing to 7.5 min.", "r²SCAN relaxation in a fixed cell, 3 runs (cell with vacuum): from 38 s (48 atoms, 35 k-points, 5 steps) to 47 s (32 atoms, 56 k-points, 4 steps) on 16 vCPUs, summing to 2.1 min.", "r²SCAN single point, 6 runs: from 19 s (16 atoms, 1,152 k-points) to 59 s (48 atoms, 80 k-points, cell with vacuum) on 16 vCPUs, summing to 3.8 min.", "Together these used 3.6 vCPU-hours.", "These runs were for 3 cuts of its faces together."]}}